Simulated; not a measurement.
{"formula": "Cu3Sb0.5Fe0.5S4", "space_group": "I-42m", "property": "random alloy", "of": {"alloy": "Cu3Sb1-xFexS4", "x": 0.5}, "method": {"name": "r²SCAN on a special quasirandom cell of 128 atoms, at 0 K and without the entropy of mixing", "program": "The DFT code, and icet 4.0 for the arrangement", "known_error": "We have no test on such alloys, and in our tests on eight alloys of two metals, the mixing energy missed the measured or fitted one by 17 meV per atom on average, and by 48 in Cu–Au."}, "notes": ["In our tests two codes' mixing energies differed by up to 1.3 meV per atom, which here would be 0.04 eV in the interaction parameter.", "In our tests on metals, r²SCAN made strong magnets' moments 14% too large on average, and gave moments to many that have no magnetic order, which can also shift a mixing energy.", "Without a U, r²SCAN's gap in a compound with moments on an open d shell can be several times too narrow, or missing.", "The distances are means over each shared site's 4 nearest atoms."], "structure": {"cell": {"a": 5.289, "c": 10.563}, "sites": [["Cu", "2a", 0, 0, 0], ["Cu", "4d", 0, 0.5, 0.25], [{"Sb": 0.5, "Fe": 0.5}, "2b", 0, 0, 0.5], ["S", "8i", 0.245, 0.245, 0.1281]], "relaxed_in": "r²SCAN", "starting_structure": "one between the relaxed Cu3SbS4 and Cu3FeS4, both begun in the structure of Cu3SbS4, which is a measured one from the Crystallography Open Database"}, "values": {"mixing_energy_meV_per_atom": -0.8, "interaction_parameter_eV_per_shared_site": -0.024, "formation_energy_eV_per_atom": -0.362, "net_spin_moment_μB_per_atom": 0.19, "mean_sizes_of_spin_moments_in_atomic_spheres_μB": {"Cu": 0.09, "Fe": 3.31}, "density_g_per_cm3": 4.58, "volume_Å3_per_atom": 18.47, "volume_above_vegards_law_percent": -0.1, "mean_nearest_neighbour_distances_Å": {"Sb–S": 2.43, "Fe–S": 2.25}}, "ground_state": {"method": "r²SCAN", "program": "dft", "energy_above_hull_meV_per_atom": 9}, "notes_on_the_results": {"notes": ["Among measured and predicted phases the hull is of Cu9Sb4S12 (R3), CuS (R-3m), CuFeS2 (I-42d) and S, and lies 10 meV per atom below the end members in this structure, from which the mixing energy is taken.", "The mixing energy takes the end members on the cell's own k-points, and would be −0.6 meV per atom with them on their usual meshes. In our tests on small cells of metals, the k-points left errors of up to 4 meV per atom in the mixing energy.", "The cell's spins were started in the ferromagnetic order that was found for Cu3FeS4. No other start was tried, so a lower state may exist, and a real alloy's spins may be disordered. The mixing energy is taken from each end member's own lowest state, which for Cu3SbS4 has no moments.", "The structure is the supercell's average, in Cu3SbS4's symmetry, and the atoms lie up to 0.12 Å from its sites. A learned potential took the relaxation's first steps, and DFT finished it.", "The formation energy is relative to fcc Cu, ferromagnetic bcc Fe, rhombohedral Sb and orthorhombic S₈.", "The CuS on the hull lies 8 meV per atom below a measured form, which is in space group P6_3/mmc (COD 9009723)."]}, "run_times": {"this_property": ["r²SCAN single point, 5 runs (8 atoms): from 7 s (200 k-points, spin-polarised, light settings) to 25 s (75 k-points, spin-polarised) on 4 vCPUs, summing to 73 s.", "r²SCAN relaxation (8 atoms, 245 k-points, 3 steps): 18 s on 4 vCPUs (Intel Xeon 6975P-C).", "r²SCAN single point with band energies, 3 runs (8 atoms, 288 k-points): from 12 s (bands at 24 k-points) to 45 s (bands at 153 k-points) on 4 vCPUs, summing to 93 s.", "r²SCAN single point with density of states (8 atoms, 147 k-points, 1,176-point k-mesh for the density of states): 9 s on 4 vCPUs (AMD EPYC 9R45).", "r²SCAN+SOC single point with density of states (8 atoms, 147 k-points, 1,176-point k-mesh for the density of states): 42 s on 4 vCPUs (AMD EPYC 9R45).", "r²SCAN+SOC single point with band energies (8 atoms, 147 k-points, bands at 9 k-points): 64 s on 4 vCPUs (AMD EPYC 7R43).", "The learned potential PET-OMat, first guess at the structure, which DFT may not use (8 atoms): 8 s on 4 vCPUs (Intel Xeon).", "r²SCAN single point, 13 runs: from 10 s (8 atoms, 245 k-points, light settings) to 3.0 min (8 atoms, 768 k-points, spin-polarised) on 4 vCPUs, summing to 9.0 min.", "r²SCAN single point, 4 runs (spin-polarised): from 15 s (32 atoms, 64 k-points, light settings) to 46 s (16 atoms, 300 k-points) on 16 vCPUs, summing to 1.7 min.", "r²SCAN single point (128 atoms, 48 k-points, spin-polarised): 6.3 min on 32 vCPUs (AMD EPYC).", "r²SCAN relaxation, 4 runs (spin-polarised): from 16 s (8 atoms, 245 k-points, 5 steps) to 68 s (16 atoms, 300 k-points, 4 steps) on 16 vCPUs (Intel Xeon), summing to 2.7 min.", "r²SCAN relaxation, 2 runs (8 atoms): 26 s (245 k-points, 6 steps) and 35 s (5×5×5 k-mesh, spin-polarised, 5 steps) on 4 vCPUs (Intel Xeon).", "r²SCAN relaxation (128 atoms, 3×3×3 k-mesh, spin-polarised, 5 steps): 14 min on 32 vCPUs (Intel Xeon).", "r²SCAN single point with band energies (8 atoms, 600 k-points, bands at 153 k-points, spin-polarised): 35 s on 16 vCPUs (Intel Xeon).", "r²SCAN single point with band energies, 2 runs (8 atoms, 600 k-points, spin-polarised): 58 s (bands at 11 k-points) and 65 s (bands at 15 k-points) on 4 vCPUs (Intel Xeon).", "The learned potential PET-OMat, relaxations of the shaken end members, with the choice of their supercell (128 atoms): 44 s on 4 vCPUs (Intel Xeon).", "icet and the learned potential PET-OMat, search for a special quasirandom structure, and its relaxation to start DFT from (128 atoms): 41 s on 4 vCPUs (Intel Xeon).", "Together these used 13 vCPU-hours.", "Of these, the runs added for a random alloy's supercell (methods run: r²SCAN, a learned potential) used 13 vCPU-hours.", "A calculation may also rest on runs that weren't added for it.", "Its runs, timed or not, include those on its pure end members."]}}